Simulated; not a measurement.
{"formula": "K6TcF12", "space_group": "P-1", "property": "relaxed structure and formation energy", "method": {"name": "r²SCAN", "program": "dft", "known_error": "On oxides and halides in our tests, it missed measured formation enthalpies by 0.07 eV per atom and volumes by 1% on average. Its competing phases and elements may have used any of our builds. Put on one zero, their energies agreed within 0.13 meV per atom in nine of ten, but about one magnetic run in fifty ended in another state."}, "notes": ["The hull is built from a list of measured and predicted phases of these elements, in the same method. Most of those were relaxed by a learned potential and then loosely by DFT, which in a few left the potential's cell as it was.", "In our tests the cohesive energies of 22 transition metals missed by 0.4 eV per atom on average, and a compound carries its elements' errors in proportion.", "The density takes Tc's mass number as 98.", "A label such as K1 counts that element's sites, in the structure's order.", "The formation energy is relative to bcc K, hcp Tc and F₂ molecules.", "Our list of phases has no other structure of this formula, so none was compared.", "Technetium has no stable isotope, so this crystal is radioactive.", "r²SCAN can choose the wrong magnetic order, or give one to a crystal that really has none."], "caution": "Some of these results are doubtful; see the notes after them.", "values": {"formation_energy_eV_per_atom": -2.613, "energy_above_hull_meV_per_atom": 77, "cohesive_energy_eV_per_atom": 3.77, "band_gap_eV": 0.34, "gap_is_direct": true, "least_direct_gap_eV": 0.34, "density_g_per_cm3": 2.62, "volume_Å3_per_atom": 18.69, "magnetic_order": "ferromagnetic", "kind_of_order_is_decided_in_this_method": false, "net_moment_μB_per_formula_unit": 3.0, "dimensions_of_bonding": 3, "is_polar": false, "nearest_neighbours_Å": {"Tc–F": 1.86, "F–F": 1.96, "K–F": 2.45}, "neighbours": {"K1": "7 F at 2.45 to 3.05 Å", "K2": "7 F at 2.48 to 2.91 Å", "K3": "8 F at 2.50 to 3.00 Å", "Tc": "6 F (2 at 1.86, 2 at 1.87 and 2 at 1.92 Å) [TcF₆ octahedron]", "F1": "1 Tc at 1.87 Å and 2 K at 2.83 and 2.85 Å", "F2 and F4": "1 Tc at 1.86 to 1.92 Å and 3 K at 2.83 to 3.05 Å", "F3": "5 K at 2.58 to 2.63 Å", "F5": "4 K (1 at 2.45, 1 at 2.48 and 2 at 2.50 Å)", "F6": "1 F at 1.96 Å and 5 K at 2.80 to 2.86 Å"}, "shortest_distances_of_other_pairs_Å": {"K–K": 3.35, "K–Tc": 3.9}, "lowest_mixture_of_other_formulas": [{"formula": "KF", "space_group": "Fm-3m", "share_of_atoms": 0.474, "formation_energy_eV_per_atom": -2.929, "structure_is_from": "the Materials Project"}, {"formula": "K2TcF7", "space_group": "P2_1/c", "share_of_atoms": 0.263, "formation_energy_eV_per_atom": -2.732, "structure_is_by_analogy": true}, {"formula": "KTcF8", "space_group": "P4/nmm", "share_of_atoms": 0.263, "formation_energy_eV_per_atom": -2.218, "structure_is_by_analogy": true}], "energy_above_that_mixture_meV_per_atom": 77}, "structure": {"cell": {"a": 6.972, "b": 7.152, "c": 7.603, "alpha": 69.72, "beta": 88.01, "gamma": 87.18}, "sites": [["K", "2i", 0.0934, 0.3646, 0.375], ["K", "2i", 0.3835, 0.7065, 0.8004], ["K", "2i", 0.4644, 0.7513, 0.3096], ["Tc", "1a", 0, 0, 0], ["F", "2i", 0.0019, 0.7944, 0.9018], ["F", "2i", 0.042, 0.8176, 0.24], ["F", "2i", 0.2589, 0.5257, 0.5878], ["F", "2i", 0.273, 0.014, 0.9581], ["F", "2i", 0.3373, 0.5376, 0.1436], ["F", "2i", 0.3658, 0.0465, 0.4735]], "relaxed_in": "r²SCAN", "before_relaxation": {"source": "a calculated one from the Alexandria database", "space_group": "R-3", "cell": {"a": 11.57, "c": 10.828}, "sites": [["K", "18f", 0.0263, 0.2352, 0.6375], ["Tc", "3a", 0, 0, 0], ["F", "18f", 0.0219, 0.228, 0.3961], ["F", "18f", 0.026, 0.1462, 0.8995]]}}, "notes_on_the_results": {"notes": ["DFT reaches this structure both by itself and after a learned potential has taken the relaxation's first steps. No distortion of lower symmetry was looked for, except any that an order of spins or orbitals brings, so the crystal may be unstable against one.", "Another state ties with parallel spins, which are shown by convention.", "The crystal's relaxation began in space group R-3 with 19 atoms in the primitive cell, and didn't keep that symmetry.", "The magnetic order is undecided, since the lowest states are too close to rank with confidence.", "The starting structure's symmetry leaves electrons in a partly filled degenerate level, so strains that split it were tried too, and led to this state.", "The band gap is direct, at a point near k = (0.12, 0.04, 0.32). Both edges of the gap belong to the majority spin. The conduction bands are as low at Γ, to within 0.01 eV. Here k is in the reciprocal axes of the conventional cell.", "Without a U, the gap in r²SCAN of a compound with moments on an open d shell can be several times too narrow."]}, "run_times": {"relaxation_and_ground_state": ["The learned potential PET-MAD, first guess at the structure, which DFT may not use (19 atoms): 15 s on 4 vCPUs (AMD EPYC).", "r²SCAN single point, 2 runs (19 atoms, 3×3×3 k-mesh, spin-polarised): 40 to 41 s each on 4 vCPUs (Intel Xeon).", "r²SCAN single point, 6 runs (spin-polarised): from 16 s (19 atoms, 54 k-points, light settings) to 2.0 min (19 atoms, 128 k-points, light settings) on 16 vCPUs, summing to 5.2 min.", "r²SCAN relaxation, 3 runs (19 atoms, spin-polarised): from 75 s (54 k-points, 4 steps) to 6.9 min (250 k-points, 9 steps) on 16 vCPUs (Intel Xeon), summing to 14 min.", "r²SCAN single point (19 atoms, 100 k-points, light settings): 22 s on 4 vCPUs (Intel Xeon).", "r²SCAN single point, 13 runs (spin-polarised): from 14 s (19 atoms, 54 k-points, light settings) to 2.2 min (38 atoms, 64 k-points, light settings) on 16 vCPUs, summing to 10 min.", "r²SCAN relaxation, 4 runs (spin-polarised): from 32 s (19 atoms, 64 k-points, 2 steps) to 5.7 min (38 atoms, 60 k-points, 19 steps) on 16 vCPUs (Intel Xeon), summing to 13 min.", "r²SCAN single point with band energies, 2 runs (19 atoms, 120 k-points, spin-polarised): 61 s (bands at 60 k-points) and 62 s (bands at 204 k-points) on 16 vCPUs (Intel Xeon).", "Together these used 12 vCPU-hours."]}}